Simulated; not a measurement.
{"formula": "Rb2AgPdF6", "space_group": "Fm-3m", "property": "optical response and colour of a metal", "method": {"name": "r²SCAN", "program": "dft", "known_error": "In our tests on 21 metals, its reflectance near 633 nm missed the measured one by 4 percentage points in the median, but by 19 to 28 in copper, TiN and AuAl₂, and in an earlier test by 38 in VN."}, "notes": ["The spectrum is that of independent particles, without local fields or spin–orbit coupling. The free electrons' damping isn't calculated, but taken as 0.1 eV. The transitions between bands are smeared by 0.1 eV, and their lifetimes, which would smooth peaks and dips, are left out.", "A reflectance is a flat surface's at normal incidence, and the colour is that of its mirror reflection in daylight. They and ε are means over polarisations. The film is free-standing and has that mean ε, and the sunlight is AM1.5G. The sphere is far smaller than the wavelength, and a value for a range is a mean over photon energy. The dip is the lowest clear local minimum from 390 to 750 nm, and its place is only rough.", "These are the figures of the magnetic order that is given, and can change much with that order. The plasma energy and colour can be far off if the moments are false.", "The lowest plasmon is taken as the first energy at which ε₁ rises through zero with an ε₂ under 2, or under 5 if that zero is sharp. The strongest peak of energy loss can lie far higher.", "The remaining notes are on the crystal's structure and ground state.", "Without a U, r²SCAN can turn an insulating oxide or halide with moments into a metal.", "r²SCAN can give a metal moments that are too large, or that the real one lacks, and can choose the wrong order."], "caution": "The crystal's structure or ground state is in some doubt; see the notes after the results.", "values": {"unscreened_plasma_energy_of_free_electrons_eV": 1.96, "lowest_plasmon_eV": 1.26, "interband_onset_eV": null, "width_of_clear_window_above_plasmon_eV": 0.0, "reflectance_percent": {"450 nm": 33, "550 nm": 28, "633 nm": 8, "650 nm": 6}, "permittivity_at_633_nm": {"ε1": 3.1, "ε2": 0.49}, "dip_in_reflectance": {"wavelength_nm": 740, "reflectance_percent": 5}, "interband_ε2": {"0.5 eV": 7.8, "0.75 eV": 1.1, "1 eV": 0.84, "1.25 eV": 1.4, "1.5 eV": 1.1, "2 eV": 0.36, "3 eV": 1.1, "5 eV": 0.27}, "colour_CIELAB": {"L*": 56, "a*": -23, "b*": -13, "C*": 27}, "sunlight_absorbed_by_an_opaque_piece_percent": 73, "daylight_through_a_10_nm_film_percent": 66, "absorption_of_a_small_sphere_in_water_um2_per_um3": {"400 to 700 nm": 27, "700 to 1350 nm": 14}, "mean_interband_ε2_from_800_to_2500_nm": 1.8}, "structure": {"cell": {"a": 8.675}, "sites": [["Rb", "8c", 0.25, 0.25, 0.25], ["Ag", "4a", 0, 0, 0], ["Pd", "4b", 0.5, 0.5, 0.5], ["F", "24e", 0.2616, 0, 0]], "relaxed_in": "r²SCAN", "starting_structure": "a calculated one from the Materials Project"}, "ground_state": {"method": "r²SCAN", "program": "dft", "energy_above_hull_meV_per_atom": 0, "magnetic_order": "ferromagnetic"}, "notes_on_the_results": {"notes": ["With the transitions between bands, the lowest plasmon lies at 1.26 eV, where the mean ε₁ rises through zero and ε₂, with the free electrons' part, is 1.6.", "Up to 8 eV, the mean ε₂ of the transitions between bands has local peaks of 1.5 at 1.2 eV, 7.7 at 2.4 eV, 1.2 at 6.0 eV and 1.5 at 6.9 eV. It is already over 1 at 0.3 eV, the lowest energy that is looked at, so no onset is given. But it falls under 1 higher up. Counting only energies below 5 eV, it stays there longest from 3.03 eV, and that stretch ends at 5.39 eV. It is over 1 at the plasmon, so no clear window, in which it would stay under 1, opens there.", "Between 0.5 and 5 eV, a small sphere of it in water absorbs with its most prominent peak at 0.90 eV, where its cross-section for each volume is 97 μm² per μm³ and ε is −3.4 + 0.97i. The sphere's plasmon needs ε₁ near −3.5 and a small ε₂.", "The remaining notes are on the crystal's structure and ground state.", "The Pd ions lie on a symmetry axis and, by a rough count from the net moment, may have their d level partly filled. Uniform strains that split it led to no clearly lower state, but no run started from a Jahn–Teller distortion that alternates from ion to ion. So r²SCAN could have missed a gap that needs such a distortion, or an order of the orbitals or charges."]}, "run_times": {"this_property": ["r²SCAN single point with independent-particle optics (10 atoms, 8×8×8 k-mesh, 105 bands, k·p interpolation between the k-points, spin-polarised): 89 s on 4 vCPUs (Intel Xeon)."]}}